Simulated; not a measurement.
{"material": "amorphous La₀.₈Si₀.₂O₁.₆ on 4H-SiC", "family": "amorphous insulators on GaN and silicon carbide", "design": {"channel": "4H-SiC", "host": "La", "guest": "Si", "share": 0.2, "nitrogen": 0}, "what": "one periodic stack of amorphous La₀.₈Si₀.₂O₁.₆ and 4H-SiC(0001), with two interfaces", "formula": "La28C120H24O68Si127", "method": "Quenched from the melt with the learned potential PET-MAD, and partly relaxed in r²SCAN with the channel's inner planes held. The barriers use this stack's line-up, HSE06 edges for the channel, and dielectric-dependent PBE0 edges for the vibrating glass. The channel is two mirrored halves, whose backs are capped with hydrogen and face each other across a gap.", "check_against_measurements": {"summary": "Barriers for holes were compared with 18 photoemission values from three groups, mostly of simple oxides on GaN. A change of insulator within one group's values was 0.63 eV off, against 1.03 eV for predicting no change, but among the metal oxides alone it was hardly better than predicting no change. Barriers for electrons failed the same check (1.6 eV off, no better than no change), and oxynitrides, the interface's own dipole and the other properties are unchecked.", "properties": {"barrier for holes": {"bar": "missed, with an error in a change of 0.63 eV, where 0.5 was allowed and predicting no change gives 1.03", "least_change_taken_as_resolved": "0.65 eV"}}, "failed": {"barrier for electrons": "an error in a change of 1.63 eV, against a bar of 0.50 and 1.60 for predicting no change"}}, "known_limit": "Against 12 measured cases on GaN and SiC, ten of this method's conduction edges were within about 0.8 eV, as often high as low. MgO's was about 3 eV too low, and that of an oxide of Al and Ti 1.5 eV too high. So a change in the barrier for electrons between insulators was no better than predicting none.", "caveats": ["By our own rule, a cell is partly crystallised if its cations' strongest Bragg peak is over half a perfect crystal's. Glassy ones have 0.15 to 0.4 of it, and some lie between.", "The hybrid's gaps of these glasses can miss those of real films by about 2 eV either way. Silica's is 9.9 eV against a measured 8.9 (Afanas'ev and Stesmans, 2000), and MgO's barriers on GaN are 2.3 eV for holes and 0.1 for electrons, against a measured 1.2 and 2.8 (Supardan and colleagues, 2019)."], "quench_ps": 13.8, "partly_crystallised": false, "strongest_bragg_peak_of_the_cations": 0.26, "barriers_ev": {"electrons": 1.143, "holes": 1.554}, "r2scan_gap_at_one_k_point_ev": 1.628, "largest_force_left_ev_angstrom": 0.118, "structure_from_learned_potential": {"lattice_angstrom": [[9.228, 5.328, 0.0], [-9.228, 5.328, 0.0], [0.0, 0.0, 46.194]], "sites_fractional": [["Si", 0.9999, 0.4996, 0.5931], ["Si", 0.1622, 0.8322, 0.5929], ["Si", 0.0008, 0.9997, 0.593], ["Si", 0.1703, 0.3361, 0.5946], ["Si", 0.3338, 0.6755, 0.5933], ["Si", 0.334, 0.1629, 0.5955], ["Si", 0.5015, 0.5015, 0.5942], ["Si", 0.664, 0.829, 0.5931], ["Si", 0.5059, 0.0014, 0.5935], ["Si", 0.6681, 0.3349, 0.5926], ["Si", 0.8381, 0.6705, 0.5924], ["Si", 0.8344, 0.1699, 0.5925], ["C", 0.1631, 0.6664, 0.5798], ["C", 0.3341, 0.9976, 0.5807], ["C", 0.1684, 0.1675, 0.581], ["C", 0.335, 0.5042, 0.5809], ["C", 0.5021, 0.835, 0.5789], ["C", 0.4993, 0.3323, 0.581], ["C", 0.6685, 0.6651, 0.5796], ["C", 0.8336, 0.0013, 0.5809], ["C", 0.6692, 0.1698, 0.5792], ["C", 0.8346, 0.5016, 0.5796], ["C", 0.0006, 0.8362, 0.5785], ["C", 0.0027, 0.3345, 0.58], ["Si", 0.1658, 0.6665, 0.5387], ["Si", 0.3334, 0.9996, 0.5393], ["Si", 0.1671, 0.1668, 0.5393], ["Si", 0.3337, 0.5009, 0.5393], ["Si", 0.5002, 0.8334, 0.5386], ["Si", 0.4996, 0.3329, 0.5393], ["Si", 0.6666, 0.666, 0.5387], ["Si", 0.8334, 0.0004, 0.539], ["Si", 0.6669, 0.1671, 0.5384], ["Si", 0.8335, 0.5003, 0.5385], ["Si", 0.0002, 0.8341, 0.5381], ["Si", 0.0007, 0.3337, 0.5388], ["C", 0.1667, 0.5, 0.5252], ["C", 0.3333, 0.8333, 0.5252], ["C", 0.1667, 1.0, 0.5252], ["C", 0.3333, 0.3333, 0.5252], ["C", 0.5, 0.6667, 0.5252], ["C", 0.5, 0.1667, 0.5252], ["C", 0.6667, 0.5, 0.5252], ["C", 0.8333, 0.8333, 0.5252], ["C", 0.6667, 1.0, 0.5252], ["C", 0.8333, 0.3333, 0.5252], ["C", 0.0, 0.6667, 0.5252], ["C", 0.0, 0.1667, 0.5252], ["Si", 0.1667, 0.5, 0.4842], ["Si", 0.3333, 0.8333, 0.4842], ["Si", 0.1667, 1.0, 0.4842], ["Si", 0.3333, 0.3333, 0.4842], ["Si", 0.5, 0.6667, 0.4842], ["Si", 0.5, 0.1667, 0.4842], ["Si", 0.6667, 0.5, 0.4842], ["Si", 0.8333, 0.8333, 0.4842], ["Si", 0.6667, 1.0, 0.4842], ["Si", 0.8333, 0.3333, 0.4842], ["Si", 0.0, 0.6667, 0.4842], ["Si", 0.0, 0.1667, 0.4842], ["C", 0.1667, 0.6667, 0.4706], ["C", 0.3333, 0.0, 0.4706], ["C", 0.1667, 0.1667, 0.4706], ["C", 0.3333, 0.5, 0.4706], ["C", 0.5, 0.8333, 0.4706], ["C", 0.5, 0.3333, 0.4706], ["C", 0.6667, 0.6667, 0.4706], ["C", 0.8333, 0.0, 0.4706], ["C", 0.6667, 0.1667, 0.4706], ["C", 0.8333, 0.5, 0.4706], ["C", 0.0, 0.8333, 0.4706], ["C", 0.0, 0.3333, 0.4706], ["Si", 0.1667, 0.6667, 0.4297], ["Si", 0.3333, 0.0, 0.4297], ["Si", 0.1667, 0.1667, 0.4297], ["Si", 0.3333, 0.5, 0.4297], ["Si", 0.5, 0.8333, 0.4297], ["Si", 0.5, 0.3333, 0.4297], ["Si", 0.6667, 0.6667, 0.4297], ["Si", 0.8333, 0.0, 0.4297], ["Si", 0.6667, 0.1667, 0.4297], ["Si", 0.8333, 0.5, 0.4297], ["Si", 0.0, 0.8333, 0.4297], ["Si", 0.0, 0.3333, 0.4297], ["C", 1.0, 0.5, 0.4162], ["C", 0.1667, 0.8333, 0.4162], ["C", 0.0, 0.0, 0.4162], ["C", 0.1667, 0.3333, 0.4162], ["C", 0.3333, 0.6667, 0.4162], ["C", 0.3333, 0.1667, 0.4162], ["C", 0.5, 0.5, 0.4162], ["C", 0.6667, 0.8333, 0.4162], ["C", 0.5, 1.0, 0.4162], ["C", 0.6667, 0.3333, 0.4162], ["C", 0.8333, 0.6667, 0.4162], ["C", 0.8333, 0.1667, 0.4162], ["Si", 1.0, 0.5, 0.3752], ["Si", 0.1667, 0.8333, 0.3752], ["Si", 0.0, 0.0, 0.3752], ["Si", 0.1667, 0.3333, 0.3752], ["Si", 0.3333, 0.6667, 0.3752], ["Si", 0.3333, 0.1667, 0.3752], ["Si", 0.5, 0.5, 0.3752], ["Si", 0.6667, 0.8333, 0.3752], ["Si", 0.5, 1.0, 0.3752], ["Si", 0.6667, 0.3333, 0.3752], ["Si", 0.8333, 0.6667, 0.3752], ["Si", 0.8333, 0.1667, 0.3752], ["C", 0.1667, 0.6667, 0.3616], ["C", 0.3333, 0.0, 0.3616], ["C", 0.1667, 0.1667, 0.3616], ["C", 0.3333, 0.5, 0.3616], ["C", 0.5, 0.8333, 0.3616], ["C", 0.5, 0.3333, 0.3616], ["C", 0.6667, 0.6667, 0.3616], ["C", 0.8333, 0.0, 0.3616], ["C", 0.6667, 0.1667, 0.3616], ["C", 0.8333, 0.5, 0.3616], ["C", 0.0, 0.8333, 0.3616], ["C", 0.0, 0.3333, 0.3616], ["H", 0.1667, 0.6667, 0.3384], ["H", 0.3333, 0.0, 0.3384], ["H", 0.1667, 0.1667, 0.3384], ["H", 0.3333, 0.5, 0.3384], ["H", 0.5, 0.8333, 0.3384], ["H", 0.5, 0.3333, 0.3384], ["H", 0.6667, 0.6667, 0.3384], ["H", 0.8333, 0.0, 0.3384], ["H", 0.6667, 0.1667, 0.3384], ["H", 0.8333, 0.5, 0.3384], ["H", 0.0, 0.8333, 0.3384], ["H", 0.0, 0.3333, 0.3384], ["Si", 0.0012, 0.5, 0.0012], ["Si", 0.1657, 0.8363, 0.9972], ["Si", 0.998, 0.0006, 0.9989], ["Si", 0.168, 0.3349, 0.0021], ["Si", 0.3311, 0.6697, 0.9983], ["Si", 0.3343, 0.1705, 0.9976], ["Si", 0.5028, 0.5032, 0.9985], ["Si", 0.6655, 0.8355, 0.9998], ["Si", 0.5013, 0.0106, 0.0006], ["Si", 0.6692, 0.3359, 0.0032], ["Si", 0.8348, 0.666, 0.999], ["Si", 0.8349, 0.1691, 0.001], ["C", 0.1651, 0.6693, 0.0129], ["C", 0.3308, 0.0031, 0.0128], ["C", 0.1675, 0.1674, 0.0131], ["C", 0.3354, 0.5034, 0.013], ["C", 0.4984, 0.8376, 0.0129], ["C", 0.4996, 0.335, 0.0133], ["C", 0.6681, 0.6684, 0.0131], ["C", 0.8329, 0.0021, 0.0135], ["C", 0.6706, 0.1699, 0.0149], ["C", 0.8364, 0.5021, 0.0143], ["C", 0.9999, 0.8347, 0.0128], ["C", 0.0009, 0.3345, 0.015], ["Si", 0.1666, 0.6678, 0.054], ["Si", 0.3321, 0.0003, 0.0538], ["Si", 0.1672, 0.1663, 0.0542], ["Si", 0.3343, 0.5011, 0.0542], ["Si", 0.4994, 0.8339, 0.0539], ["Si", 0.4998, 0.3334, 0.0543], ["Si", 0.6669, 0.6669, 0.054], ["Si", 0.8332, 0.0001, 0.0544], ["Si", 0.6674, 0.1671, 0.0553], ["Si", 0.8338, 0.5005, 0.0549], ["Si", 0.0002, 0.8336, 0.0537], ["Si", 0.0001, 0.3334, 0.0553], ["C", 0.1667, 0.5, 0.068], ["C", 0.3333, 0.8333, 0.068], ["C", 0.1667, 1.0, 0.068], ["C", 0.3333, 0.3333, 0.068], ["C", 0.5, 0.6667, 0.068], ["C", 0.5, 0.1667, 0.068], ["C", 0.6667, 0.5, 0.068], ["C", 0.8333, 0.8333, 0.068], ["C", 0.6667, 1.0, 0.068], ["C", 0.8333, 0.3333, 0.068], ["C", 0.0, 0.6667, 0.068], ["C", 0.0, 0.1667, 0.068], ["Si", 0.1667, 0.5, 0.109], ["Si", 0.3333, 0.8333, 0.109], ["Si", 0.1667, 1.0, 0.109], ["Si", 0.3333, 0.3333, 0.109], ["Si", 0.5, 0.6667, 0.109], ["Si", 0.5, 0.1667, 0.109], ["Si", 0.6667, 0.5, 0.109], ["Si", 0.8333, 0.8333, 0.109], ["Si", 0.6667, 1.0, 0.109], ["Si", 0.8333, 0.3333, 0.109], ["Si", 0.0, 0.6667, 0.109], ["Si", 0.0, 0.1667, 0.109], ["C", 0.1667, 0.6667, 0.1227], ["C", 0.3333, 0.0, 0.1227], ["C", 0.1667, 0.1667, 0.1227], ["C", 0.3333, 0.5, 0.1227], ["C", 0.5, 0.8333, 0.1227], ["C", 0.5, 0.3333, 0.1227], ["C", 0.6667, 0.6667, 0.1227], ["C", 0.8333, 0.0, 0.1227], ["C", 0.6667, 0.1667, 0.1227], ["C", 0.8333, 0.5, 0.1227], ["C", 0.0, 0.8333, 0.1227], ["C", 0.0, 0.3333, 0.1227], ["Si", 0.1667, 0.6667, 0.1635], ["Si", 0.3333, 0.0, 0.1635], ["Si", 0.1667, 0.1667, 0.1635], ["Si", 0.3333, 0.5, 0.1635], ["Si", 0.5, 0.8333, 0.1635], ["Si", 0.5, 0.3333, 0.1635], ["Si", 0.6667, 0.6667, 0.1635], ["Si", 0.8333, 0.0, 0.1635], ["Si", 0.6667, 0.1667, 0.1635], ["Si", 0.8333, 0.5, 0.1635], ["Si", 0.0, 0.8333, 0.1635], ["Si", 0.0, 0.3333, 0.1635], ["C", 1.0, 0.5, 0.177], ["C", 0.1667, 0.8333, 0.177], ["C", 0.0, 0.0, 0.177], ["C", 0.1667, 0.3333, 0.177], ["C", 0.3333, 0.6667, 0.177], ["C", 0.3333, 0.1667, 0.177], ["C", 0.5, 0.5, 0.177], ["C", 0.6667, 0.8333, 0.177], ["C", 0.5, 1.0, 0.177], ["C", 0.6667, 0.3333, 0.177], ["C", 0.8333, 0.6667, 0.177], ["C", 0.8333, 0.1667, 0.177], ["Si", 1.0, 0.5, 0.218], ["Si", 0.1667, 0.8333, 0.218], ["Si", 0.0, 0.0, 0.218], ["Si", 0.1667, 0.3333, 0.218], ["Si", 0.3333, 0.6667, 0.218], ["Si", 0.3333, 0.1667, 0.218], ["Si", 0.5, 0.5, 0.218], ["Si", 0.6667, 0.8333, 0.218], ["Si", 0.5, 1.0, 0.218], ["Si", 0.6667, 0.3333, 0.218], ["Si", 0.8333, 0.6667, 0.218], ["Si", 0.8333, 0.1667, 0.218], ["C", 0.1667, 0.6667, 0.2317], ["C", 0.3333, 0.0, 0.2317], ["C", 0.1667, 0.1667, 0.2317], ["C", 0.3333, 0.5, 0.2317], ["C", 0.5, 0.8333, 0.2317], ["C", 0.5, 0.3333, 0.2317], ["C", 0.6667, 0.6667, 0.2317], ["C", 0.8333, 0.0, 0.2317], ["C", 0.6667, 0.1667, 0.2317], ["C", 0.8333, 0.5, 0.2317], ["C", 0.0, 0.8333, 0.2317], ["C", 0.0, 0.3333, 0.2317], ["H", 0.1667, 0.6667, 0.2548], ["H", 0.3333, 0.0, 0.2548], ["H", 0.1667, 0.1667, 0.2548], ["H", 0.3333, 0.5, 0.2548], ["H", 0.5, 0.8333, 0.2548], ["H", 0.5, 0.3333, 0.2548], ["H", 0.6667, 0.6667, 0.2548], ["H", 0.8333, 0.0, 0.2548], ["H", 0.6667, 0.1667, 0.2548], ["H", 0.8333, 0.5, 0.2548], ["H", 0.0, 0.8333, 0.2548], ["H", 0.0, 0.3333, 0.2548], ["O", 0.7506, 0.8636, 0.7914], ["Si", 0.9332, 0.9443, 0.7941], ["La", 0.3332, 0.4159, 0.9231], ["O", 0.1527, 0.9442, 0.8542], ["La", 0.1871, 0.1901, 0.8528], ["La", 0.4712, 0.7311, 0.8693], ["O", 0.6631, 0.8379, 0.9649], ["La", 0.446, 0.1896, 0.7824], ["O", 0.1646, 0.8387, 0.9619], ["O", 0.4995, 0.703, 0.7698], ["O", 0.6439, 0.6828, 0.8518], ["La", 0.7631, 0.9617, 0.6648], ["O", 0.3367, 0.1929, 0.8942], ["O", 0.3179, 0.8409, 0.899], ["O", 0.4504, 0.6432, 0.9147], ["O", 0.8344, 0.1894, 0.6293], ["O", 0.2876, 0.727, 0.6924], ["O", 0.5933, 0.1215, 0.9065], ["O", 0.5732, 0.7033, 0.6852], ["O", 0.6208, 0.5638, 0.7894], ["La", 0.6844, 0.1923, 0.7235], ["O", 0.5058, 0.4989, 0.9635], ["O", 0.9653, 0.8123, 0.7993], ["Si", 0.9098, 0.4837, 0.8675], ["O", 0.9851, 0.084, 0.6989], ["O", 0.1741, 0.3376, 0.6301], ["O", 0.3254, 0.6995, 0.6277], ["Si", 0.0037, 0.3302, 0.952], ["O", 0.8392, 0.4406, 0.9], ["La", 0.4948, 0.8753, 0.935], ["O", 0.9655, 0.0478, 0.8222], ["O", 0.5759, 0.4653, 0.9085], ["La", 0.8062, 0.1323, 0.8873], ["O", 0.0821, 0.6029, 0.8699], ["O", 0.8347, 0.645, 0.9645], ["O", 0.3292, 0.1506, 0.6306], ["O", 0.869, 0.7937, 0.6735], ["O", 0.827, 0.3395, 0.6767], ["La", 0.5935, 0.2907, 0.9352], ["Si", 0.4501, 0.2877, 0.714], ["Si", 0.8317, 0.3342, 0.6422], ["O", 0.0012, 0.0284, 0.7638], ["O", 0.6116, 0.3748, 0.7289], ["Si", 0.6562, 0.7115, 0.7726], ["O", 0.9327, 0.3441, 0.7399], ["O", 0.9947, 0.0032, 0.9641], ["O", 0.1482, 0.3335, 0.9663], ["O", 0.7446, 0.7297, 0.7432], ["O", 0.853, 0.1933, 0.9649], ["O", 0.6979, 0.8915, 0.8998], ["La", 0.0448, 0.5279, 0.7011], ["O", 0.1279, 0.9343, 0.6739], ["O", 0.6602, 0.8163, 0.6277], ["La", 0.1355, 0.0152, 0.927], ["O", 0.9965, 0.9815, 0.6298], ["O", 0.5981, 0.9938, 0.8505], ["La", 0.3484, 0.5617, 0.661], ["O", 0.4099, 0.2892, 0.8222], ["La", 0.4053, 0.0339, 0.8685], ["La", 0.3636, 0.9503, 0.6634], ["O", 0.5178, 0.05, 0.9665], ["La", 0.5428, 0.9236, 0.802], ["Si", 0.0012, 0.8419, 0.6473], ["La", 0.8173, 0.5402, 0.7669], ["La", 0.9833, 0.8784, 0.7205], ["O", 0.9691, 0.6563, 0.7275], ["La", 0.4834, 0.7937, 0.7224], ["O", 0.322, 0.6718, 0.9637], ["O", 0.9584, 0.7862, 0.908], ["La", 0.1388, 0.7506, 0.8237], ["O", 0.1527, 0.3511, 0.7888], ["O", 0.3522, 0.7099, 0.8224], ["O", 0.1349, 0.8266, 0.6286], ["O", 0.3392, 0.1845, 0.9622], ["O", 0.4309, 0.3786, 0.6878], ["O", 0.537, 0.9973, 0.7533], ["O", 0.3679, 0.9863, 0.8105], ["La", 0.9213, 0.3135, 0.8008], ["O", 0.0328, 0.3413, 0.9185], ["La", 0.894, 0.8393, 0.8623], ["La", 0.5846, 0.4522, 0.8584], ["O", 0.9986, 0.4748, 0.9651], ["La", 0.6682, 0.5605, 0.6673], ["La", 0.7112, 0.7044, 0.9305], ["O", 0.3462, 0.4555, 0.8602], ["La", 0.3666, 0.5047, 0.8076], ["O", 0.3282, 0.2445, 0.7396], ["O", 0.6038, 0.9917, 0.6927], ["O", 0.5268, 0.0113, 0.6281], ["O", 0.8815, 0.3348, 0.8508], ["O", 0.9986, 0.545, 0.7954], ["O", 0.6952, 0.2849, 0.7835], ["La", 0.1924, 0.1911, 0.6655], ["O", 0.863, 0.6883, 0.6281], ["O", 0.436, 0.1398, 0.7005], ["O", 0.5061, 0.5044, 0.6297], ["O", 0.8421, 0.5713, 0.8501], ["La", 0.1052, 0.2625, 0.7389], ["O", 0.9792, 0.4773, 0.6295], ["La", 0.0761, 0.6551, 0.9214], ["O", 0.1797, 0.4107, 0.6973], ["O", 0.0104, 0.0781, 0.8871], ["O", 0.6922, 0.3424, 0.6289]]}, "structure_after_r2scan": {"lattice_angstrom": [[9.228, 5.328, 0.0], [-9.228, 5.328, 0.0], [0.0, 0.0, 46.194]], "sites_fractional": [["Si", 0.9991, 0.4971, 0.5929], ["Si", 0.1622, 0.8298, 0.5925], ["Si", 0.9994, 0.9964, 0.5929], ["Si", 0.1694, 0.3337, 0.5945], ["Si", 0.3331, 0.673, 0.5933], ["Si", 0.3335, 0.1608, 0.5953], ["Si", 0.5027, 0.4998, 0.5943], ["Si", 0.6625, 0.8273, 0.5928], ["Si", 0.5039, 0.9995, 0.5932], ["Si", 0.6673, 0.3328, 0.5922], ["Si", 0.8373, 0.6677, 0.592], ["Si", 0.8331, 0.1672, 0.5924], ["C", 0.1628, 0.6641, 0.5796], ["C", 0.333, 0.996, 0.5803], ["C", 0.1672, 0.1649, 0.581], ["C", 0.3353, 0.5023, 0.581], ["C", 0.5008, 0.8333, 0.5787], ["C", 0.4989, 0.3305, 0.5808], ["C", 0.6684, 0.664, 0.5794], ["C", 0.833, 0.9993, 0.5809], ["C", 0.6683, 0.1676, 0.579], ["C", 0.834, 0.4994, 0.5792], ["C", 0.0001, 0.834, 0.5783], ["C", 0.0019, 0.3321, 0.5798], ["Si", 0.1657, 0.666, 0.5387], ["Si", 0.3331, 0.9992, 0.5392], ["Si", 0.1668, 0.1662, 0.5394], ["Si", 0.3339, 0.5006, 0.5395], ["Si", 0.4999, 0.8331, 0.5386], ["Si", 0.4995, 0.3326, 0.5393], ["Si", 0.6666, 0.6657, 0.5388], ["Si", 0.8334, 0.0002, 0.5391], ["Si", 0.6668, 0.1667, 0.5385], ["Si", 0.8334, 0.5, 0.5385], ["Si", 0.0001, 0.8338, 0.5381], ["Si", 0.0006, 0.3332, 0.5389], ["C", 0.1667, 0.5, 0.5252], ["C", 0.3333, 0.8333, 0.5252], ["C", 0.1667, 1.0, 0.5252], ["C", 0.3333, 0.3333, 0.5252], ["C", 0.5, 0.6667, 0.5252], ["C", 0.5, 0.1667, 0.5252], ["C", 0.6667, 0.5, 0.5252], ["C", 0.8333, 0.8333, 0.5252], ["C", 0.6667, 1.0, 0.5252], ["C", 0.8333, 0.3333, 0.5252], ["C", 0.0, 0.6667, 0.5252], ["C", 0.0, 0.1667, 0.5252], ["Si", 0.1667, 0.5, 0.4842], ["Si", 0.3333, 0.8333, 0.4842], ["Si", 0.1667, 1.0, 0.4842], ["Si", 0.3333, 0.3333, 0.4842], ["Si", 0.5, 0.6667, 0.4842], ["Si", 0.5, 0.1667, 0.4842], ["Si", 0.6667, 0.5, 0.4842], ["Si", 0.8333, 0.8333, 0.4842], ["Si", 0.6667, 1.0, 0.4842], ["Si", 0.8333, 0.3333, 0.4842], ["Si", 0.0, 0.6667, 0.4842], ["Si", 0.0, 0.1667, 0.4842], ["C", 0.1667, 0.6667, 0.4706], ["C", 0.3333, 0.0, 0.4706], ["C", 0.1667, 0.1667, 0.4706], ["C", 0.3333, 0.5, 0.4706], ["C", 0.5, 0.8333, 0.4706], ["C", 0.5, 0.3333, 0.4706], ["C", 0.6667, 0.6667, 0.4706], ["C", 0.8333, 0.0, 0.4706], ["C", 0.6667, 0.1667, 0.4706], ["C", 0.8333, 0.5, 0.4706], ["C", 0.0, 0.8333, 0.4706], ["C", 0.0, 0.3333, 0.4706], ["Si", 0.1667, 0.6667, 0.4297], ["Si", 0.3333, 0.0, 0.4297], ["Si", 0.1667, 0.1667, 0.4297], ["Si", 0.3333, 0.5, 0.4297], ["Si", 0.5, 0.8333, 0.4297], ["Si", 0.5, 0.3333, 0.4297], ["Si", 0.6667, 0.6667, 0.4297], ["Si", 0.8333, 0.0, 0.4297], ["Si", 0.6667, 0.1667, 0.4297], ["Si", 0.8333, 0.5, 0.4297], ["Si", 0.0, 0.8333, 0.4297], ["Si", 0.0, 0.3333, 0.4297], ["C", 1.0, 0.5, 0.4162], ["C", 0.1667, 0.8333, 0.4162], ["C", 0.0, 0.0, 0.4162], ["C", 0.1667, 0.3333, 0.4162], ["C", 0.3333, 0.6667, 0.4162], ["C", 0.3333, 0.1667, 0.4162], ["C", 0.5, 0.5, 0.4162], ["C", 0.6667, 0.8333, 0.4162], ["C", 0.5, 1.0, 0.4162], ["C", 0.6667, 0.3333, 0.4162], ["C", 0.8333, 0.6667, 0.4162], ["C", 0.8333, 0.1667, 0.4162], ["Si", 1.0, 0.5, 0.3752], ["Si", 0.1667, 0.8333, 0.3752], ["Si", 0.0, 0.0, 0.3752], ["Si", 0.1667, 0.3333, 0.3752], ["Si", 0.3333, 0.6667, 0.3752], ["Si", 0.3333, 0.1667, 0.3752], ["Si", 0.5, 0.5, 0.3752], ["Si", 0.6667, 0.8333, 0.3752], ["Si", 0.5, 1.0, 0.3752], ["Si", 0.6667, 0.3333, 0.3752], ["Si", 0.8333, 0.6667, 0.3752], ["Si", 0.8333, 0.1667, 0.3752], ["C", 0.1667, 0.6667, 0.3616], ["C", 0.3333, 0.0, 0.3616], ["C", 0.1667, 0.1667, 0.3616], ["C", 0.3333, 0.5, 0.3616], ["C", 0.5, 0.8333, 0.3616], ["C", 0.5, 0.3333, 0.3616], ["C", 0.6667, 0.6667, 0.3616], ["C", 0.8333, 0.0, 0.3616], ["C", 0.6667, 0.1667, 0.3616], ["C", 0.8333, 0.5, 0.3616], ["C", 0.0, 0.8333, 0.3616], ["C", 0.0, 0.3333, 0.3616], ["H", 0.1667, 0.6667, 0.3384], ["H", 0.3333, 0.0, 0.3384], ["H", 0.1667, 0.1667, 0.3384], ["H", 0.3333, 0.5, 0.3384], ["H", 0.5, 0.8333, 0.3384], ["H", 0.5, 0.3333, 0.3384], ["H", 0.6667, 0.6667, 0.3384], ["H", 0.8333, 0.0, 0.3384], ["H", 0.6667, 0.1667, 0.3384], ["H", 0.8333, 0.5, 0.3384], ["H", 0.0, 0.8333, 0.3384], ["H", 0.0, 0.3333, 0.3384], ["Si", 0.0012, 0.4978, 0.0008], ["Si", 0.1644, 0.8335, 0.9965], ["Si", 0.9972, 0.9995, 0.9984], ["Si", 0.167, 0.3331, 0.0026], ["Si", 0.3288, 0.6668, 0.9981], ["Si", 0.3302, 0.1667, 0.9972], ["Si", 0.5024, 0.5045, 0.9991], ["Si", 0.6643, 0.8326, 0.9994], ["Si", 0.4999, 0.0086, 0.0001], ["Si", 0.6667, 0.3349, 0.0096], ["Si", 0.8317, 0.6652, 0.9984], ["Si", 0.8352, 0.1674, 0.0011], ["C", 0.1634, 0.6671, 0.0127], ["C", 0.33, 0.0011, 0.0123], ["C", 0.166, 0.1657, 0.0133], ["C", 0.3342, 0.502, 0.0133], ["C", 0.4976, 0.8363, 0.0125], ["C", 0.4978, 0.3332, 0.0132], ["C", 0.6675, 0.6676, 0.0135], ["C", 0.8315, 0.0002, 0.0132], ["C", 0.6698, 0.1687, 0.0149], ["C", 0.8359, 0.5009, 0.0139], ["C", 0.9987, 0.8328, 0.0121], ["C", 0.9997, 0.3331, 0.0151], ["Si", 0.1664, 0.6672, 0.0538], ["Si", 0.3312, 0.9992, 0.0535], ["Si", 0.1665, 0.1653, 0.0541], ["Si", 0.3341, 0.5014, 0.0541], ["Si", 0.4987, 0.8333, 0.0536], ["Si", 0.4983, 0.3329, 0.055], ["Si", 0.667, 0.6675, 0.054], ["Si", 0.8334, 0.9997, 0.0541], ["Si", 0.6673, 0.1659, 0.0559], ["Si", 0.8349, 0.5013, 0.0555], ["Si", 0.9998, 0.8335, 0.0533], ["Si", 0.0002, 0.3333, 0.0553], ["C", 0.1667, 0.5, 0.068], ["C", 0.3333, 0.8333, 0.068], ["C", 0.1667, 1.0, 0.068], ["C", 0.3333, 0.3333, 0.068], ["C", 0.5, 0.6667, 0.068], ["C", 0.5, 0.1667, 0.068], ["C", 0.6667, 0.5, 0.068], ["C", 0.8333, 0.8333, 0.068], ["C", 0.6667, 1.0, 0.068], ["C", 0.8333, 0.3333, 0.068], ["C", 0.0, 0.6667, 0.068], ["C", 0.0, 0.1667, 0.068], ["Si", 0.1667, 0.5, 0.109], ["Si", 0.3333, 0.8333, 0.109], ["Si", 0.1667, 1.0, 0.109], ["Si", 0.3333, 0.3333, 0.109], ["Si", 0.5, 0.6667, 0.109], ["Si", 0.5, 0.1667, 0.109], ["Si", 0.6667, 0.5, 0.109], ["Si", 0.8333, 0.8333, 0.109], ["Si", 0.6667, 1.0, 0.109], ["Si", 0.8333, 0.3333, 0.109], ["Si", 0.0, 0.6667, 0.109], ["Si", 0.0, 0.1667, 0.109], ["C", 0.1667, 0.6667, 0.1227], ["C", 0.3333, 0.0, 0.1227], ["C", 0.1667, 0.1667, 0.1227], ["C", 0.3333, 0.5, 0.1227], ["C", 0.5, 0.8333, 0.1227], ["C", 0.5, 0.3333, 0.1227], ["C", 0.6667, 0.6667, 0.1227], ["C", 0.8333, 0.0, 0.1227], ["C", 0.6667, 0.1667, 0.1227], ["C", 0.8333, 0.5, 0.1227], ["C", 0.0, 0.8333, 0.1227], ["C", 0.0, 0.3333, 0.1227], ["Si", 0.1667, 0.6667, 0.1635], ["Si", 0.3333, 0.0, 0.1635], ["Si", 0.1667, 0.1667, 0.1635], ["Si", 0.3333, 0.5, 0.1635], ["Si", 0.5, 0.8333, 0.1635], ["Si", 0.5, 0.3333, 0.1635], ["Si", 0.6667, 0.6667, 0.1635], ["Si", 0.8333, 0.0, 0.1635], ["Si", 0.6667, 0.1667, 0.1635], ["Si", 0.8333, 0.5, 0.1635], ["Si", 0.0, 0.8333, 0.1635], ["Si", 0.0, 0.3333, 0.1635], ["C", 1.0, 0.5, 0.177], ["C", 0.1667, 0.8333, 0.177], ["C", 0.0, 0.0, 0.177], ["C", 0.1667, 0.3333, 0.177], ["C", 0.3333, 0.6667, 0.177], ["C", 0.3333, 0.1667, 0.177], ["C", 0.5, 0.5, 0.177], ["C", 0.6667, 0.8333, 0.177], ["C", 0.5, 1.0, 0.177], ["C", 0.6667, 0.3333, 0.177], ["C", 0.8333, 0.6667, 0.177], ["C", 0.8333, 0.1667, 0.177], ["Si", 1.0, 0.5, 0.218], ["Si", 0.1667, 0.8333, 0.218], ["Si", 0.0, 0.0, 0.218], ["Si", 0.1667, 0.3333, 0.218], ["Si", 0.3333, 0.6667, 0.218], ["Si", 0.3333, 0.1667, 0.218], ["Si", 0.5, 0.5, 0.218], ["Si", 0.6667, 0.8333, 0.218], ["Si", 0.5, 1.0, 0.218], ["Si", 0.6667, 0.3333, 0.218], ["Si", 0.8333, 0.6667, 0.218], ["Si", 0.8333, 0.1667, 0.218], ["C", 0.1667, 0.6667, 0.2317], ["C", 0.3333, 0.0, 0.2317], ["C", 0.1667, 0.1667, 0.2317], ["C", 0.3333, 0.5, 0.2317], ["C", 0.5, 0.8333, 0.2317], ["C", 0.5, 0.3333, 0.2317], ["C", 0.6667, 0.6667, 0.2317], ["C", 0.8333, 0.0, 0.2317], ["C", 0.6667, 0.1667, 0.2317], ["C", 0.8333, 0.5, 0.2317], ["C", 0.0, 0.8333, 0.2317], ["C", 0.0, 0.3333, 0.2317], ["H", 0.1667, 0.6667, 0.2548], ["H", 0.3333, 0.0, 0.2548], ["H", 0.1667, 0.1667, 0.2548], ["H", 0.3333, 0.5, 0.2548], ["H", 0.5, 0.8333, 0.2548], ["H", 0.5, 0.3333, 0.2548], ["H", 0.6667, 0.6667, 0.2548], ["H", 0.8333, 0.0, 0.2548], ["H", 0.6667, 0.1667, 0.2548], ["H", 0.8333, 0.5, 0.2548], ["H", 0.0, 0.8333, 0.2548], ["H", 0.0, 0.3333, 0.2548], ["O", 0.7519, 0.8412, 0.7912], ["Si", 0.9351, 0.9215, 0.793], ["La", 0.3362, 0.3855, 0.927], ["O", 0.163, 0.9273, 0.8521], ["La", 0.1831, 0.1744, 0.8519], ["La", 0.4644, 0.7086, 0.8699], ["O", 0.6597, 0.8276, 0.9647], ["La", 0.4485, 0.1719, 0.783], ["O", 0.1649, 0.8338, 0.9611], ["O", 0.5014, 0.6842, 0.768], ["O", 0.66, 0.6686, 0.8652], ["La", 0.7636, 0.9472, 0.665], ["O", 0.3181, 0.1775, 0.8932], ["O", 0.3202, 0.8236, 0.8971], ["O", 0.4387, 0.614, 0.9145], ["O", 0.8316, 0.185, 0.6293], ["O", 0.2893, 0.7146, 0.6917], ["O", 0.594, 0.1205, 0.905], ["O", 0.5792, 0.6954, 0.685], ["O", 0.6196, 0.5451, 0.7901], ["La", 0.6865, 0.183, 0.7231], ["O", 0.5065, 0.4989, 0.9645], ["O", 0.9658, 0.7881, 0.7984], ["Si", 0.9093, 0.4619, 0.8655], ["O", 0.9848, 0.0697, 0.6989], ["O", 0.1737, 0.3341, 0.6299], ["O", 0.3242, 0.6935, 0.6278], ["Si", 0.0031, 0.3244, 0.9519], ["O", 0.8411, 0.4239, 0.8984], ["La", 0.4876, 0.8648, 0.9356], ["O", 0.9685, 0.0239, 0.8212], ["O", 0.5763, 0.435, 0.9119], ["La", 0.802, 0.1075, 0.8856], ["O", 0.0799, 0.5872, 0.8677], ["O", 0.8248, 0.6351, 0.9642], ["O", 0.3285, 0.1468, 0.6303], ["O", 0.8704, 0.7768, 0.6734], ["O", 0.8244, 0.3399, 0.6762], ["La", 0.6391, 0.2919, 0.9356], ["Si", 0.4552, 0.2824, 0.7144], ["Si", 0.8299, 0.3303, 0.6418], ["O", 0.0043, 0.0061, 0.7629], ["O", 0.6266, 0.3773, 0.724], ["Si", 0.6564, 0.6902, 0.7719], ["O", 0.9362, 0.3261, 0.7391], ["O", 0.9955, 0.0041, 0.9637], ["O", 0.1459, 0.3303, 0.9669], ["O", 0.749, 0.7082, 0.7433], ["O", 0.8496, 0.1917, 0.9649], ["O", 0.6716, 0.8837, 0.9043], ["La", 0.0481, 0.5126, 0.701], ["O", 0.1279, 0.9261, 0.6733], ["O", 0.6553, 0.8137, 0.6273], ["La", 0.1277, 0.9979, 0.9265], ["O", 0.9933, 0.9737, 0.6299], ["O", 0.6, 0.9779, 0.8496], ["La", 0.3544, 0.5567, 0.6602], ["O", 0.4177, 0.2408, 0.8272], ["La", 0.4082, 0.0269, 0.8668], ["La", 0.3622, 0.9406, 0.6636], ["O", 0.5262, 0.0539, 0.9663], ["La", 0.5484, 0.9044, 0.801], ["Si", 0.0006, 0.8328, 0.6469], ["La", 0.8239, 0.5291, 0.7667], ["La", 0.9856, 0.8615, 0.7196], ["O", 0.9809, 0.6463, 0.7281], ["La", 0.4866, 0.7839, 0.7217], ["O", 0.3152, 0.665, 0.9635], ["O", 0.9628, 0.7664, 0.9071], ["La", 0.1498, 0.7318, 0.8212], ["O", 0.146, 0.3206, 0.7887], ["O", 0.3579, 0.69, 0.8208], ["O", 0.1352, 0.8215, 0.6281], ["O", 0.3337, 0.1828, 0.9621], ["O", 0.4277, 0.3615, 0.6868], ["O", 0.5536, 0.9839, 0.7533], ["O", 0.3648, 0.956, 0.8063], ["La", 0.9175, 0.2915, 0.7995], ["O", 0.0305, 0.329, 0.9184], ["La", 0.9087, 0.8113, 0.8594], ["La", 0.5802, 0.43, 0.8612], ["O", 0.9932, 0.4683, 0.9643], ["La", 0.6696, 0.5404, 0.668], ["La", 0.7011, 0.6922, 0.9283], ["O", 0.358, 0.4451, 0.8541], ["La", 0.3621, 0.4858, 0.8045], ["O", 0.3477, 0.2581, 0.742], ["O", 0.6047, 0.984, 0.6919], ["O", 0.5204, 0.0085, 0.6278], ["O", 0.8899, 0.3142, 0.8499], ["O", 0.0061, 0.5249, 0.794], ["O", 0.697, 0.2716, 0.7807], ["La", 0.1901, 0.1829, 0.6646], ["O", 0.863, 0.682, 0.6276], ["O", 0.4284, 0.1241, 0.704], ["O", 0.5111, 0.5006, 0.6297], ["O", 0.831, 0.5352, 0.847], ["La", 0.1066, 0.2442, 0.738], ["O", 0.9769, 0.4725, 0.6291], ["La", 0.0843, 0.643, 0.9193], ["O", 0.1818, 0.3963, 0.6967], ["O", 0.9962, 0.0452, 0.8851], ["O", 0.6912, 0.3399, 0.6285]]}, "definitions": "The barrier for holes is the channel's valence edge less the insulator's, and that for electrons is the insulator's conduction edge less the channel's. By our own rule, the glass's valence edge passes over one filled level for every 20 anions, which in oxides usually puts it 0.2 to 0.7 eV under the highest, and with nitrogen can put it further. Its conduction edge passes over up to as many empty levels that are spread over fewer than ten atoms.", "run_times": ["r²SCAN and HSE06 on the channel's crystal (8 atoms): 8 s on 16 vCPUs (Intel Xeon).", "melt, quench and vibrations of the glass with PET-MAD, 6 runs (91 atoms): 763 to 1,144 s each on 4 vCPUs (Intel Xeon).", "r²SCAN relaxation of the glass in the DFT code, 6 runs (91 atoms): 180 to 575 s each on 16 vCPUs (AMD EPYC, Intel Xeon).", "levels of the glass in the DFT code, once with HSE06 and twice with dielectric-dependent PBE0, 6 runs (91 atoms): 192 to 446 s each on 16 vCPUs (AMD EPYC, Intel Xeon).", "melt and quench of the insulator on the channel with PET-MAD, 10 runs (271 atoms): 751 to 9,684 s each on 16 vCPUs (AMD EPYC, Intel Xeon).", "r²SCAN relaxation of the stack in the DFT code, 10 runs (367 atoms): 260 to 487 s each on 16 vCPUs (AMD EPYC)."]}